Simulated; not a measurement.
{"formula": "C10H10N8", "space_group": "P2_1/c", "property": "spin–orbit splittings at the band edges", "method": {"name": "r²SCAN with spin–orbit coupling", "program": "dft", "known_error": "In our tests on 11 semiconductors with no atom heavier than tellurium, r²SCAN's split-off energies were typically 5% under the measured ones (in Carrier and Wei, arXiv:cond-mat/0403409), while its gaps are usually too narrow, and its spin splittings have had only one test against measurement (Sakano et al., arXiv:1205.3005)."}, "notes": ["The bands, and so the gap, were made self-consistent with spin–orbit coupling, with no atom moved.", "The crystal has an inversion, which with time reversal keeps every level twofold, so no band's spins are split.", "Coordinates of k are in the reciprocal axes of the conventional cell."], "caution": "The crystal's structure or ground state is in some doubt; see the notes after the results.", "values": {"r²SCAN_gap_without_the_coupling_eV": 1.47, "r²SCAN_gap_with_the_coupling_eV": 1.47, "valence_top_at": "Γ", "conduction_bottom_at": "zone-boundary point k = (0.5, 0, 0)", "valence_spin_splitting_meV": 0, "valence_spin_splitting_coefficient_α_eV_Å": 0, "conduction_spin_splitting_meV": 0, "conduction_spin_splitting_coefficient_α_eV_Å": 0}, "structure": {"cell": {"a": 8.283, "b": 6.691, "c": 9.293, "beta": 95.36}, "sites": [["C", "4e", 0.0781, 0.2182, 0.4436], ["C", "4e", 0.1968, 0.1288, 0.9964], ["C", "4e", 0.2923, 0.1474, 0.1282], ["C", "4e", 0.305, 0.6802, 0.4668], ["C", "4e", 0.3886, 0.6677, 0.6031], ["H", "4e", 0.0344, 0.1506, 0.7444], ["H", "4e", 0.0823, 0.6432, 0.2284], ["H", "4e", 0.2926, 0.2142, 0.6891], ["H", "4e", 0.3153, 0.6883, 0.8996], ["H", "4e", 0.4594, 0.707, 0.149], ["N", "4e", 0.0057, 0.7499, 0.1846], ["N", "4e", 0.057, 0.0662, 0.5296], ["N", "4e", 0.2089, 0.5334, 0.4135], ["N", "4e", 0.3858, -0.0009, 0.1823]], "relaxed_in": "r²SCAN+rVV10", "starting_structure": "a measured one from the Crystallography Open Database"}, "ground_state": {"method": "r²SCAN+rVV10", "program": "dft", "energy_above_hull_meV_per_atom": 222, "magnetic_order": "none"}, "notes_on_the_results": {"notes": ["Without the coupling, neither edge is a threefold level that lies clear of the other bands, so no split-off energy is given.", "The remaining notes are on the crystal's structure and ground state.", "Its volume ends 7% smaller than in the measured structure from which it began. The calculation leaves out thermal and zero-point expansion.", "In our tests on crystals of molecules, so narrow a gap in r²SCAN+rVV10 was typically 25 to 40% narrower than HSE06's, which may itself be too narrow."]}, "run_times": {"this_property": ["r²SCAN single point, 2 runs (56 atoms): 9 s (24 k-points) and 11 s (80 k-points) on 16 vCPUs.", "r²SCAN single point with band energies, 3 runs (56 atoms, 24 k-points): from 6 s (bands at 10 k-points) to 14 s (bands at 70 k-points) on 16 vCPUs (AMD EPYC), summing to 30 s.", "r²SCAN+SOC single point with band energies (56 atoms, 24 k-points, with a search for the band edges over many further k-points): 14 s on 16 vCPUs (AMD EPYC).", "Together these used 17 vCPU-minutes."]}}